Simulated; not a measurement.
{"formula": "Sc2N", "space_group": "P6_3mc", "property": "magnetic ordering temperature, exchange couplings and magnons", "method": {"name": "r²SCAN linear response, with a classical Monte Carlo", "program": "The DFT code and UppASD 6.0.2"}, "notes": ["The spins are turned slightly, with all the electrons free to relax, and the energy is mapped on E = −Σ J e·e over pairs of unit vectors, so a positive J favours parallel spins.", "The Curie–Weiss temperature is much rougher than an ordering temperature, and can have the wrong sign where couplings compete.", "A coupling's neighbours are the number of such pairs that an atom of its first site has, on average.", "An element's sites are numbered as they come in the structure."], "caution": "Some of these results are doubtful; see the notes after them.", "values": {"neel_temperature_K": 197, "mean_field_temperature_K": 273, "curie_weiss_temperature_K": 234, "model_keeps_the_order": true, "magnon_bandwidth_meV": 506, "fastest_magnon_speed_km_per_s": null, "slowest_magnon_speed_km_per_s": null, "mean_spins_with_what_they_induce_μB": {"Sc1": 0.22, "Sc2": 0.49}, "chief_couplings": [{"pair": "Sc1–Sc2", "distance_Å": 3.07, "neighbours": 3, "spins": "parallel", "J_meV": 5.4}, {"pair": "Sc1–Sc2", "distance_Å": 3.46, "neighbours": 3, "spins": "opposed", "J_meV": 0.6}, {"pair": "Sc1–Sc2", "distance_Å": 4.45, "neighbours": 3, "spins": "parallel", "J_meV": 2.7}, {"pair": "Sc1–Sc2", "distance_Å": 4.73, "neighbours": 3, "spins": "opposed", "J_meV": -3.8}, {"pair": "Sc1–Sc2", "distance_Å": 5.49, "neighbours": 6, "spins": "parallel", "J_meV": -1.1}, {"pair": "Sc1–Sc1", "distance_Å": 3.22, "neighbours": 6, "spins": "parallel", "J_meV": 2.4}, {"pair": "Sc2–Sc2", "distance_Å": 3.22, "neighbours": 6, "spins": "parallel", "J_meV": 10.1}, {"pair": "Sc2–Sc2", "distance_Å": 5.58, "neighbours": 6, "spins": "parallel", "J_meV": -1.0}]}, "structure": {"cell": {"a": 3.221, "c": 10.721}, "sites": [["Sc", "2a", 0, 0, 0], ["Sc", "2b", "1/3", "2/3", 0.2276], ["N", "2b", "1/3", "2/3", 0.6111]], "relaxed_in": "r²SCAN", "starting_structure": "a calculated one from the Alexandria database"}, "ground_state": {"method": "r²SCAN", "program": "dft", "energy_above_hull_meV_per_atom": 51, "magnetic_order": "antiferromagnetic"}, "notes_on_the_results": {"notes": ["No d or f shell in it has a moment of over 0.25 μB, so the model takes the atoms with the largest moments for its spins. Such moments needn't act as rigid spins, so its temperatures may be far off.", "In this calculation it is a metal.", "All of one atom's couplings add up to: Sc1 +40.4, Sc2 +85.5 meV. In such a sum each counts as positive where it favours this order. The model fades them out between 12 and 24 Å, and each sum is of the faded ones, though the chief couplings are given whole. In the model, parallel spins lie 8.9 meV per spin above this order, with the structure held.", "In the model this order is stable against every small turn, so no spiral, canting or other order lies lower.", "Moments this small change their size as they turn, which the model leaves out, so the temperatures may be wrong by a factor of two or more. Couplings that oppose this order cancel 33% of those that favour it. The Monte Carlo's figure is sensitive to errors in that share.", "The magnons are from linear spin-wave theory without anisotropy. The higher magnons would be broadened by the electrons' spin flips. The model holds these small moments at a fixed size, so its magnons may be far off.", "The response is on a k-mesh of 1,125 points, with a smearing of 0.1 eV.", "A metal's distant couplings converge slowly. In our test on 142 metals of up to 16 atoms, by the force theorem, a k-mesh 1.5 times as fine, with the couplings faded out by 36 Å, changed the mean-field temperature by a median 1%. It changed those stiffnesses and magnon speeds that we would give as values by a median 3%, and one in ten by over 14%, and it reversed the order's stability against small turns in 9 of the metals.", "The state that began with all its spins parallel has moments of quite other sizes, and lies 4.3 meV per spin above this order in r²SCAN, which is far less than in the model. The long magnons' speed rests on that energy, so the model's, 30 to 43 km/s, isn't given as a value.", "The remaining notes are on the crystal's structure and ground state.", "DFT often gives a metal weak moments that the real one lacks, so this one's may not be real."]}, "run_times": {"this_property": ["r²SCAN single point (6 atoms, 243 k-points, spin-polarised, light settings): 15 s on 4 vCPUs (AMD EPYC).", "r²SCAN single point with exchange couplings (6 atoms, 1,125 k-points, spin-polarised): 9.3 min on 8 vCPUs (Intel Xeon).", "UppASD, classical Heisenberg Monte Carlo temperature scan with the model's ground state and spin waves (4 spins and 4,812 couplings per cell, supercells of some thousands of spins): 11 min on 4 vCPUs (AMD EPYC).", "Together these used 2.0 vCPU-hours."]}}